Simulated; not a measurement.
{"formula": "Sc2Ru3Sn", "space_group": "P-3m1", "property": "electric field gradients and quadrupole couplings", "method": {"name": "r²SCAN", "program": "dft", "known_error": "In our tests on 74 crystals, 83 quadrupole couplings of various elements lay typically 10% from the measured ones, and within 25% four times in five, though small ones can be far off."}, "notes": ["The gradients are for atoms at rest. Vzz is the tensor's principal value of largest size. A coupling is the size of eQVzz/h, for the isotope's tabulated quadrupole moment Q (Stone, IAEA, INDC(NDS)-0833, 2021). A site's number counts its element's sites in the structure's order.", "Spin–orbit coupling is left out, which can move the gradients at and beside Sn. In our tests it moved some heavy elements' by next to nothing, and Bi's in Bi₂Se₃ by over half."], "caution": "Some of these results are doubtful; see the notes after them.", "values": {"sites": {"Sc": {"Vzz_1e21_V_per_m2": 0.74, "asymmetry": 0.0, "Vzz_axis": "along c (towards a neighbouring Ru)", "isotope": "45Sc", "quadrupole_coupling_size_MHz": 3.93, "highest_NQR_line_MHz": 0.843}, "Ru1": {"Vzz_1e21_V_per_m2": -1.6, "asymmetry": 0.0, "isotope": "101Ru", "quadrupole_coupling_size_MHz": 17.8, "highest_NQR_line_MHz": 5.34}, "Ru2": {"Vzz_1e21_V_per_m2": 4.82, "asymmetry": 0.0, "isotope": "101Ru", "quadrupole_coupling_size_MHz": 53.6, "highest_NQR_line_MHz": 16.1}, "Sn": {"Vzz_1e21_V_per_m2": -4.17, "asymmetry": 0.0}}}, "structure": {"cell": {"a": 4.55, "c": 5.432}, "sites": [["Sc", "2d", "1/3", "2/3", 0.1696], ["Ru", "1a", 0, 0, 0], ["Ru", "2d", "1/3", "2/3", 0.6676], ["Sn", "1b", 0, 0, 0.5]], "relaxed_in": "r²SCAN", "starting_structure": "a guess, made by putting other elements into another crystal's structure, and relaxing or resizing it with learned potentials"}, "ground_state": {"method": "r²SCAN", "program": "dft", "energy_above_hull_meV_per_atom": 0, "magnetic_order": "none"}, "notes_on_the_results": {"notes": ["At Ru1, Ru2 and Sn, a coarser mesh of k-points may change the gradient by up to a quarter, or by 0.04 × 10²¹ V/m² where it is small."]}, "run_times": {"this_property": ["r²SCAN single point with electric field gradients (6 atoms, 3,888 k-points): 11 s on 16 vCPUs (AMD EPYC).", "r²SCAN single point with electric field gradients (6 atoms, 2,304 k-points): 24 s on 4 vCPUs (AMD EPYC).", "Together these used 4.5 vCPU-minutes."]}}